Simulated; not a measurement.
{"formula": "AgSc5Se8", "space_group": "F-43m", "property": "relaxed structure and formation energy", "method": {"name": "r²SCAN+rVV10", "program": "dft", "known_error": "On compounds with a large volume per atom in our tests, it missed measured formation enthalpies by 0.06 eV per atom and volumes by 1.7% on average. Its competing phases and elements may have used any of our builds. Put on one zero, their energies agreed within 0.13 meV per atom in nine of ten, but about one magnetic run in fifty ended in another state."}, "notes": ["A learned potential took the relaxation's first steps, and DFT finished it. No distortion of lower symmetry was looked for, except any that an order of spins or orbitals brings, so the crystal may be unstable against one.", "The hull is built from a list of measured and predicted phases of these elements, in the same method. Most of those were relaxed by a learned potential and then loosely by DFT, which in a few left the potential's cell as it was.", "In our tests the cohesive energies of 22 transition metals missed by 0.4 eV per atom on average, and a compound carries its elements' errors in proportion.", "A label such as Sc1 counts that element's sites, in the structure's order.", "The formation energy is relative to fcc Ag, hcp Sc (ferromagnetic in r²SCAN+rVV10, unlike the real metal; the moments lower that metal by about 40 meV per Sc atom) and trigonal Se.", "Our list of phases has no other structure of this formula, so none was compared.", "r²SCAN+rVV10 puts Cu's and Ag's filled d levels too high, so such a compound's gap is typically 0.6 to 1.1 eV too narrow, and can close."], "values": {"formation_energy_eV_per_atom": -1.721, "energy_above_hull_meV_per_atom": 58, "cohesive_energy_eV_per_atom": 5.0, "band_gap_eV": 1.48, "gap_is_direct": true, "least_direct_gap_eV": 1.48, "density_g_per_cm3": 4.57, "volume_Å3_per_atom": 25.03, "magnetic_order": "none", "dimensions_of_bonding": 3, "is_polar": false, "nearest_neighbours_Å": {"Sc–Se": 2.57, "Ag–Se": 2.59}, "neighbours": {"Ag": "4 Se at 2.59 Å [AgSe₄ tetrahedron]", "Sc1": "4 Se at 2.57 Å [ScSe₄ tetrahedron]", "Sc2": "6 Se (3 at 2.65 and 3 at 2.78 Å) [ScSe₆ octahedron, angles 84 to 94°]", "Se1": "4 Sc (1 at 2.57 and 3 at 2.78 Å)", "Se2": "1 Ag at 2.59 Å and 3 Sc at 2.65 Å"}, "shortest_distances_of_other_pairs_Å": {"Sc–Sc": 3.8}, "lowest_mixture_of_other_formulas": [{"formula": "Sc2Se3", "space_group": "Fddd", "share_of_atoms": 0.714, "formation_energy_eV_per_atom": -1.976, "structure_is_from": "the Materials Project"}, {"formula": "AgScSe2", "space_group": "P-3m1", "share_of_atoms": 0.286, "formation_energy_eV_per_atom": -1.285, "structure_is_from": "the Materials Project"}], "energy_above_that_mixture_meV_per_atom": 58}, "structure": {"cell": {"a": 11.191}, "sites": [["Ag", "4a", 0, 0, 0], ["Sc", "4c", 0.25, 0.25, 0.25], ["Sc", "16e", 0.63, 0.63, 0.63], ["Se", "16e", 0.3827, 0.3827, 0.3827], ["Se", "16e", 0.8666, 0.8666, 0.8666]], "relaxed_in": "r²SCAN+rVV10", "before_relaxation": {"source": "a calculated one from the Alexandria database", "space_group": "F-43m", "cell": {"a": 11.29}, "sites": [["Ag", "4a", 0, 0, 0], ["Sc", "4c", 0.25, 0.25, 0.25], ["Sc", "16e", 0.6302, 0.6302, 0.6302], ["Se", "16e", 0.3828, 0.3828, 0.3828], ["Se", "16e", 0.8661, 0.8661, 0.8661]]}}, "notes_on_the_results": {"notes": ["Through its 4 Se, Ag shares corners with 12 Sc. Through its 4 Se, Sc1 shares corners with 12 Sc (Sc–Se–Sc 121°). Through its 6 Se, Sc2 shares edges with 6 Sc, and corners with 3 Ag and 3 Sc (Sc–Se–Sc 121°).", "No moments survive from a start with parallel spins.", "The band gap is direct, at Γ."]}, "run_times": {"relaxation_and_ground_state": ["The learned potential PET-MAD, first guess at the structure, which DFT may not use (14 atoms): 12 s on 4 vCPUs (AMD EPYC).", "r²SCAN+rVV10 single point, 2 runs (14 atoms): 20 s (5×5×5 k-mesh) and 22 s (3×3×3 k-mesh, spin-polarised) on 4 vCPUs (AMD EPYC).", "r²SCAN+rVV10 relaxation (14 atoms, 3×3×3 k-mesh, 5 steps): 34 s on 4 vCPUs (AMD EPYC).", "r²SCAN+rVV10 single point with band energies, 2 runs (14 atoms, 3×3×3 k-mesh): 19 s (bands at 20 k-points) and 22 s (bands at 2 k-points) on 4 vCPUs (AMD EPYC).", "Together these used 8.6 vCPU-minutes."]}}